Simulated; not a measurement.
{"formula": "YRh4ZnAl2", "space_group": "P4/mmm", "property": "orbital make-up of the electronic states", "method": {"name": "r²SCAN, with Löwdin's projections of the states", "program": "our DFT code", "known_error": "In our tests on 61 crystals, our DFT code and VASP agreed within 0.05 eV on a centre and 1 point on a share nine times in ten, but another choice of orbitals often changes a share by 10 to 60% of itself, and typically moves a centre by 0.1 eV, or by 0.3 for an early metal's d and 0.7 for a metal's p."}, "notes": ["Our DFT code projects the states on free atoms' orbitals, made orthogonal by Löwdin's method, and our own script averages over energy, so counts and shares are approximate.", "A shell's centre is the mean energy of the middle 80% of its filled states, over all its element's atoms, and its marks are the means around their 10% and 90% points. Its count includes its share of the bonds, so a formally empty shell has one too.", "In our tests against measurement (in arXiv:1505.05245 and arXiv:2007.11150), r²SCAN put the d states of Zn and Cd 1.6 to 3.2 eV too high.", "Energies are from the Fermi level, and states are counted down to −12 eV, or −17 for Y 4d, Zn 3d and Al 3p. A shell may have gaps between its marks, so its centre is a mean and needn't be a level. Weight in a distant band can pull a mark far out, and the centre too.", "Densities of states are of both spins, and are converged to about 5%, except beside narrow peaks and in dips. Those at the Fermi level are averaged over about 0.1 eV, so beside a steep edge they take in its tail.", "The rest of the states lies in shells that aren't named, such as most elements' outer s, or in no orbital, as between the atoms. Most metals' empty p shells aren't projected on, so their neighbours' counts and shares take in part of that weight.", "The d shell of Y is wide enough to take in part of the neighbours' states, so its weight in the filled states and at the Fermi level can be too high."], "values": {"filled_shells": {"Y 4d": {"electrons_per_atom": 2.2, "centre_eV": -3.25, "lower_mark_eV": -6.0, "upper_mark_eV": -1.0}, "Rh 4d": {"electrons_per_atom": 8.5, "centre_eV": -2.56, "lower_mark_eV": -4.5, "upper_mark_eV": -1.1}, "Zn 3d": {"electrons_per_atom": 10.0, "centre_eV": -7.1, "lower_mark_eV": -7.3, "upper_mark_eV": -6.2}, "Al 3p": {"electrons_per_atom": 2.1, "centre_eV": -3.48, "lower_mark_eV": -6.2, "upper_mark_eV": -1.0}}, "states_at_the_fermi_level_per_eV_per_atom": 0.19, "mean_states_per_eV_per_atom_in_ranges_from_the_fermi_level": {"−1.5 to 0 eV": 0.72, "−0.3 to 0 eV": 0.25, "0 to 0.3 eV": 0.16, "0 to 1.5 eV": 0.36}, "shares_at_the_fermi_level_percent": {"Rh 4d": 59, "Al 3p": 17, "Y 4d": 9, "Zn 3d": 1, "the rest": 14}, "states_at_the_fermi_level_per_eV_per_atom_of_its_element": {"Y 4d": 0.13, "Rh 4d": 0.22, "Zn 3d": 0.012, "Al 3p": 0.13}}, "structure": {"cell": {"a": 4.351, "c": 6.26}, "sites": [["Y", "1a", 0, 0, 0], ["Rh", "4i", 0, 0.5, 0.2692], ["Zn", "1d", 0.5, 0.5, 0.5], ["Al", "1b", 0, 0, 0.5], ["Al", "1c", 0.5, 0.5, 0]], "relaxed_in": "r²SCAN", "starting_structure": "a calculated one from the Open Quantum Materials Database"}, "ground_state": {"method": "r²SCAN", "program": "our DFT code", "energy_above_hull_meV_per_atom": 78, "magnetic_order": "none"}, "notes_on_the_results": {"notes": ["Within 1.5 eV of the Fermi level the density of states, per eV and atom and averaged over about 0.1 eV, is highest (1.48) at −1.30 eV. Within 1.5 eV of the Fermi level it is lowest (0.15) at +0.10 eV."]}, "run_times": {"this_property": ["Our DFT code, r²SCAN single point with density of states (8 atoms, 384 k-points, 2,475-point k-mesh for the density of states): 12 s on 16 vCPUs (AMD EPYC)."]}}